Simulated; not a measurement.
{"material": "amorphous La₀.₈Al₀.₂O₁.₂₉N₀.₁₄ on 4H-SiC", "family": "amorphous insulators on GaN and silicon carbide", "design": {"channel": "4H-SiC", "host": "La", "guest": "Al", "share": 0.2, "nitrogen": 0.1}, "what": "one cell of amorphous La₀.₈Al₀.₂O₁.₂₉N₀.₁₄", "formula": "Al8La32N6O51", "method": "Quenched from the melt with the learned potential PET-MAD, which also gave the vibrations, and relaxed with its cell in r²SCAN (our DFT code). The gap with vibrations is from one snapshot, so its difference from the gap at rest is noisy. A gap is at Γ. It passes over one filled level for every 20 anions, and up to as many empty ones that are spread over fewer than ten atoms. The optical permittivity is from r²SCAN in VASP.", "check_against_measurements": {"summary": "Barriers for holes were compared with 18 photoemission values from three groups, mostly of simple oxides on GaN. A change of insulator within one group's values was 0.63 eV off, against 1.03 eV for predicting no change, but among the metal oxides alone it was hardly better than predicting no change. Barriers for electrons failed the same check (1.6 eV off, no better than no change), and oxynitrides, the interface's own dipole and the other properties are unchecked.", "properties": {"barrier for holes": {"bar": "missed, with an error in a change of 0.63 eV, where 0.5 was allowed and predicting no change gives 1.03", "least_change_taken_as_resolved": "0.65 eV"}}, "failed": {"barrier for electrons": "an error in a change of 1.63 eV, against a bar of 0.50 and 1.60 for predicting no change"}}, "known_limit": "Against 12 measured cases on GaN and SiC, ten of this method's conduction edges were within about 0.8 eV, as often high as low. MgO's was about 3 eV too low, and that of an oxide of Al and Ti 1.5 eV too high. So a change in the barrier for electrons between insulators was no better than predicting none.", "caveats": ["By our own rule, a cell is partly crystallised if its cations' strongest Bragg peak is over half a perfect crystal's. Glassy ones have 0.15 to 0.4 of it, and some lie between.", "The hybrid's gaps of these glasses can miss those of real films by about 2 eV either way. Silica's is 9.9 eV against a measured 8.9 (Afanas'ev and Stesmans, 2000), and MgO's barriers on GaN are 2.3 eV for holes and 0.1 for electrons, against a measured 1.2 and 2.8 (Supardan and colleagues, 2019)."], "quench_ps": 14.4, "partly_crystallised": false, "density_g_cm3": 5.787, "optical_permittivity_zz": 4.341, "gap_ev": {"r2scan": 3.035, "hse06": 3.892, "dielectric_dependent_pbe0": 4.471, "dielectric_dependent_pbe0_with_vibrations": 4.118}, "cations": {"Al": {"anions_around": 4.0, "median_bond_angstrom": 1.779}, "La": {"anions_around": 6.625, "median_bond_angstrom": 2.5}}, "largest_force_left_ev_angstrom": 0.026, "structure_from_learned_potential": {"lattice_angstrom": [[11.689, 0.0, 0.0], [0.0, 11.689, 0.0], [0.0, 0.0, 11.689]], "sites_fractional": [["Al", 0.0084, 0.2011, 0.9926], ["O", 0.0115, 0.3682, 0.2525], ["N", 0.0762, 0.5604, 0.4911], ["La", 0.4014, 0.5035, 0.781], ["La", 0.2917, 0.2099, 0.971], ["La", 0.8297, 0.3973, 0.142], ["La", 0.2352, 0.8815, 0.5898], ["La", 0.0468, 0.6221, 0.2396], ["O", 0.155, 0.8177, 0.9368], ["O", 0.6503, 0.2705, 0.0873], ["O", 0.0663, 0.3575, 0.6411], ["La", 0.3664, 0.8403, 0.2726], ["O", 0.9585, 0.7228, 0.0883], ["La", 0.9877, 0.7251, 0.8891], ["O", 0.5988, 0.7435, 0.8312], ["La", 0.8988, 0.394, 0.7683], ["La", 0.3944, 0.5728, 0.1127], ["O", 0.8767, 0.8921, 0.8908], ["Al", 0.1394, 0.498, 0.6262], ["La", 0.8622, 0.9518, 0.4474], ["O", 0.0584, 0.8317, 0.7087], ["O", 0.4977, 0.6512, 0.6326], ["La", 0.9672, 0.6941, 0.5952], ["O", 0.8662, 0.5523, 0.2789], ["La", 0.697, 0.5942, 0.9304], ["Al", 0.2428, 0.1259, 0.3538], ["O", 0.3275, 0.0543, 0.5968], ["O", 0.7638, 0.7635, 0.555], ["La", 0.756, 0.1969, 0.5674], ["Al", 0.5314, 0.3457, 0.0216], ["Al", 0.5877, 0.2896, 0.7641], ["O", 0.2905, 0.6046, 0.9183], ["La", 0.5088, 0.1156, 0.1769], ["O", 0.6221, 0.2447, 0.4224], ["Al", 0.2919, 0.7564, 0.913], ["La", 0.2397, 0.2603, 0.6578], ["O", 0.7595, 0.8424, 0.309], ["La", 0.9999, 0.1616, 0.2553], ["O", 0.8895, 0.2022, 0.0866], ["N", 0.2682, 0.3592, 0.8398], ["La", 0.6912, 0.6492, 0.2677], ["O", 0.8206, 0.6098, 0.7593], ["O", 0.6703, 0.0049, 0.089], ["O", 0.6478, 0.487, 0.1708], ["O", 0.0629, 0.0609, 0.9997], ["La", 0.1402, 0.4714, 0.9355], ["La", 0.5406, 0.3781, 0.3071], ["O", 0.3588, 0.7874, 0.4668], ["O", 0.3794, 0.1902, 0.347], ["N", 0.4094, 0.3209, 0.1173], ["O", 0.1653, 0.8004, 0.2433], ["O", 0.1985, 0.1261, 0.2065], ["La", 0.4932, 0.1037, 0.4878], ["O", 0.363, 0.4762, 0.307], ["La", 0.7302, 0.1443, 0.9498], ["La", 0.3759, 0.5841, 0.4721], ["O", 0.2273, 0.1035, 0.8029], ["N", 0.3962, 0.0245, 0.0445], ["O", 0.5878, 0.4355, 0.7296], ["O", 0.5022, 0.968, 0.3301], ["N", 0.3601, 0.8253, 0.7899], ["O", 0.1503, 0.232, 0.4097], ["O", 0.4852, 0.6945, 0.2612], ["O", 0.1156, 0.296, 0.0367], ["O", 0.8745, 0.4732, 0.9647], ["La", 0.0243, 0.0172, 0.7961], ["O", 0.6918, 0.7383, 0.0708], ["La", 0.5895, 0.8306, 0.4633], ["Al", 0.1003, 0.8931, 0.3405], ["O", 0.618, 0.0007, 0.852], ["La", 0.735, 0.8962, 0.7287], ["N", 0.2924, 0.4641, 0.6119], ["La", 0.2296, 0.3495, 0.2322], ["O", 0.5276, 0.1934, 0.6665], ["O", 0.8705, 0.0273, 0.6595], ["O", 0.8224, 0.3998, 0.579], ["La", 0.8354, 0.8797, 0.1233], ["O", 0.735, 0.2579, 0.7745], ["O", 0.5364, 0.8915, 0.6453], ["La", 0.427, 0.0333, 0.7788], ["O", 0.8907, 0.1604, 0.4214], ["O", 0.0694, 0.5655, 0.7496], ["O", 0.5259, 0.49, 0.9675], ["La", 0.2013, 0.9488, 0.0779], ["O", 0.9853, 0.9592, 0.2678], ["O", 0.1905, 0.5271, 0.1314], ["Al", 0.49, 0.7701, 0.7256], ["O", 0.043, 0.8385, 0.4663], ["O", 0.2143, 0.9812, 0.3898], ["La", 0.9836, 0.3822, 0.4513], ["O", 0.9539, 0.2125, 0.8547], ["O", 0.6811, 0.0055, 0.511], ["La", 0.6825, 0.556, 0.6031], ["O", 0.5884, 0.5413, 0.4258], ["O", 0.5235, 0.2533, 0.8966], ["La", 0.5452, 0.8711, 0.9973], ["O", 0.3623, 0.7749, 0.0527]]}, "structure_after_r2scan": {"lattice_angstrom": [[11.695, -0.364, 0.096], [-0.364, 11.853, 0.081], [0.096, 0.081, 11.523]], "sites_fractional": [["Al", 0.0024, 0.1936, 0.9933], ["O", 0.0134, 0.3731, 0.247], ["N", 0.0709, 0.5762, 0.486], ["La", 0.3974, 0.4913, 0.7724], ["La", 0.301, 0.2184, 0.9735], ["La", 0.8375, 0.4037, 0.1354], ["La", 0.2338, 0.8754, 0.5938], ["La", 0.0517, 0.6288, 0.2304], ["O", 0.1563, 0.7795, 0.9615], ["O", 0.6523, 0.2801, 0.0781], ["O", 0.0512, 0.3664, 0.6246], ["La", 0.3625, 0.8395, 0.2641], ["O", 0.9327, 0.7178, 0.0998], ["La", 0.9863, 0.7081, 0.8938], ["O", 0.5985, 0.7453, 0.8298], ["La", 0.901, 0.402, 0.7654], ["La", 0.412, 0.5692, 0.1124], ["O", 0.8716, 0.8705, 0.8869], ["Al", 0.1329, 0.5061, 0.6151], ["La", 0.8664, 0.959, 0.4503], ["O", 0.0609, 0.8267, 0.7185], ["O", 0.4913, 0.6484, 0.638], ["La", 0.9625, 0.6999, 0.5941], ["O", 0.8681, 0.5419, 0.2975], ["La", 0.7018, 0.6124, 0.9376], ["Al", 0.2504, 0.1255, 0.3403], ["O", 0.3136, 0.0579, 0.62], ["O", 0.7636, 0.7661, 0.5573], ["La", 0.7525, 0.1981, 0.5654], ["Al", 0.5376, 0.3528, 0.0145], ["Al", 0.5822, 0.2847, 0.7583], ["O", 0.3041, 0.5911, 0.9197], ["La", 0.5217, 0.1145, 0.1795], ["O", 0.6204, 0.2406, 0.422], ["Al", 0.2956, 0.7402, 0.925], ["La", 0.219, 0.2725, 0.632], ["O", 0.7617, 0.8478, 0.3111], ["La", 0.0039, 0.1682, 0.2526], ["O", 0.8856, 0.217, 0.0887], ["N", 0.2561, 0.3446, 0.8247], ["La", 0.7051, 0.6517, 0.2677], ["O", 0.8198, 0.6, 0.7619], ["O", 0.6811, 0.0108, 0.0914], ["O", 0.6543, 0.4981, 0.1589], ["O", 0.0149, 0.0456, 0.0194], ["La", 0.1412, 0.4628, 0.9393], ["La", 0.5436, 0.3763, 0.3094], ["O", 0.3489, 0.7854, 0.4663], ["O", 0.3895, 0.1914, 0.3452], ["N", 0.4114, 0.3397, 0.1115], ["O", 0.1566, 0.8064, 0.243], ["O", 0.2052, 0.1284, 0.1943], ["La", 0.4854, 0.0947, 0.4929], ["O", 0.374, 0.4753, 0.3069], ["La", 0.7356, 0.1504, 0.9465], ["La", 0.3845, 0.5915, 0.4654], ["O", 0.2188, 0.052, 0.8716], ["N", 0.4075, 0.0173, 0.0557], ["O", 0.5617, 0.4149, 0.6948], ["O", 0.5025, 0.9695, 0.3291], ["N", 0.3609, 0.8218, 0.8023], ["O", 0.1603, 0.2244, 0.4026], ["O", 0.4926, 0.7056, 0.2774], ["O", 0.1183, 0.2836, 0.0377], ["O", 0.9175, 0.4858, 0.9668], ["La", 0.0132, 0.0054, 0.8038], ["O", 0.6844, 0.7467, 0.0751], ["La", 0.5909, 0.8342, 0.4509], ["Al", 0.1037, 0.9011, 0.3415], ["O", 0.6212, 0.0045, 0.8529], ["La", 0.7257, 0.8979, 0.7237], ["N", 0.2811, 0.4628, 0.5965], ["La", 0.2313, 0.3557, 0.237], ["O", 0.5454, 0.1709, 0.6688], ["O", 0.8749, 0.0267, 0.6605], ["O", 0.8125, 0.4115, 0.5788], ["La", 0.8469, 0.8926, 0.1178], ["O", 0.7303, 0.2767, 0.7817], ["O", 0.5285, 0.8885, 0.6409], ["La", 0.4213, 0.0263, 0.7932], ["O", 0.8889, 0.1684, 0.4183], ["O", 0.0721, 0.5617, 0.748], ["O", 0.5413, 0.4914, 0.9495], ["La", 0.2009, 0.9584, 0.054], ["O", 0.9907, 0.9683, 0.276], ["O", 0.198, 0.5296, 0.1365], ["Al", 0.4843, 0.7683, 0.7282], ["O", 0.0451, 0.8503, 0.4738], ["O", 0.2282, 0.983, 0.3845], ["La", 0.9586, 0.4089, 0.4378], ["O", 0.9511, 0.2075, 0.8538], ["O", 0.6824, 0.0088, 0.5097], ["La", 0.6773, 0.5555, 0.605], ["O", 0.5948, 0.5404, 0.4222], ["O", 0.5097, 0.2583, 0.8926], ["La", 0.5512, 0.8727, 0.0025], ["O", 0.3726, 0.7619, 0.0593]]}, "run_times": ["r²SCAN and HSE06 on the channel's crystal in our DFT code (8 atoms): 8 s on 16 vCPUs (Intel Xeon).", "melt, quench and vibrations of the glass with PET-MAD, 6 runs (97 atoms): 1,445 to 1,793 s each on 4 vCPUs (AMD EPYC).", "r²SCAN relaxation of the glass in our DFT code, 6 runs (97 atoms): 278 to 640 s each on 16 vCPUs (AMD EPYC, Intel Xeon).", "levels of the glass in our DFT code, once with HSE06 and twice with dielectric-dependent PBE0, 6 runs (97 atoms): 256 to 972 s each on 16 vCPUs (AMD EPYC, Intel Xeon).", "melt and quench of the insulator on the channel with PET-MAD, 10 runs (267 atoms): 594 to 1,360 s each on 16 vCPUs (AMD EPYC, Intel Xeon).", "r²SCAN relaxation of the stack in our DFT code, 10 runs (363 atoms): 257 to 464 s each on 16 vCPUs (AMD EPYC, Intel Xeon)."]}